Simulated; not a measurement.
{"series": "Ions by the loss of F from GaH₃₋ₙFₙ, in the gas", "what_changes": "the number of H ligands that F replaces, n", "about": "These values are gathered from the members' own records, and the series may have further members that aren't given here. A pair of members is compared in the methods that have both. The methods disagree on it if two put it in opposite orders, each by more than any stated margin, and it's otherwise too close to tell if one is within that margin. Signs are counted likewise. A percentage is null where the mean size is within the margin. Agreement between methods doesn't show that they're right.", "quantities": [{"quantity": "the threshold at 0 K of dissociative attachment, with the electron on what is lost, in eV", "methods_and_checks": ["A threshold is the least energy that an electron has to bring for the parts at rest, with no barrier or resonance calculated, and a negative one means that the step gives out energy. Single points in PySCF, in a triple-zeta basis with diffuse functions (quadruple zeta for CCSD(T)), on ωB97X-D3(BJ) structures, with a shared spin–orbit shift and, unless the value is vertical, zero-point energy. A member may never have been made. Each ion has the lowest form that any start reached. Other isomers weren't searched for, and may lie lower. Thresholds of attachment aren't checked against measurements."], "members": [{"member": "e⁻ + GaH2F → GaH2 + F⁻", "ωB97M-V": 2.31, "PBE0-D3(BJ)": 2.29, "r²SCAN-D4": 2.33, "B2GP-PLYP-D3(BJ)": 2.34, "CCSD(T)": 2.4}, {"member": "e⁻ + GaHF2 → GaHF + F⁻", "ωB97M-V": 2.07, "PBE0-D3(BJ)": 2.05, "r²SCAN-D4": 2.08, "B2GP-PLYP-D3(BJ)": 2.11, "CCSD(T)": 2.2}, {"member": "e⁻ + GaF3 → GaF2 + F⁻", "ωB97M-V": 1.74, "PBE0-D3(BJ)": 1.73, "r²SCAN-D4": 1.75, "B2GP-PLYP-D3(BJ)": 1.78, "CCSD(T)": 1.91}], "agreement": {"margin": 0.05, "all methods": {"on_each_member's_sign": {"agree": 3, "disagree": 0}, "on_each_pair's_order": {"agree": 3, "disagree": 0}}, "PBE0-D3(BJ) against ωB97M-V": {"on_each_member's_sign": {"agree": 3, "disagree": 0}, "on_each_pair's_order": {"agree": 3, "disagree": 0}, "mean_difference": -0.0167, "mean_absolute_difference_as_percent_of_the_mean_size": 0.8, "mean_absolute_difference_in_changes_between_members_as_percent_of_their_mean_size": 1.8}, "r²SCAN-D4 against ωB97M-V": {"on_each_member's_sign": {"agree": 3, "disagree": 0}, "on_each_pair's_order": {"agree": 3, "disagree": 0}, "mean_difference": 0.0133, "mean_absolute_difference_as_percent_of_the_mean_size": 0.7, "mean_absolute_difference_in_changes_between_members_as_percent_of_their_mean_size": 1.8}, "B2GP-PLYP-D3(BJ) against ωB97M-V": {"on_each_member's_sign": {"agree": 3, "disagree": 0}, "on_each_pair's_order": {"agree": 3, "disagree": 0}, "mean_difference": 0.0367, "mean_absolute_difference_as_percent_of_the_mean_size": 1.8, "mean_absolute_difference_in_changes_between_members_as_percent_of_their_mean_size": 1.8}, "CCSD(T) against ωB97M-V": {"on_each_member's_sign": {"agree": 3, "disagree": 0}, "on_each_pair's_order": {"agree": 3, "disagree": 0}, "mean_difference": 0.13, "mean_absolute_difference_as_percent_of_the_mean_size": 6.4, "mean_absolute_difference_in_changes_between_members_as_percent_of_their_mean_size": 14.0}}}, {"quantity": "the threshold at 0 K of dissociative ionisation, in eV", "methods_and_checks": ["A threshold is the least energy that an electron has to bring for the parts at rest, with no barrier or resonance calculated, and a negative one means that the step gives out energy. Single points in PySCF, in a triple-zeta basis with diffuse functions (quadruple zeta for CCSD(T)), on ωB97X-D3(BJ) structures, with a shared spin–orbit shift and, unless the value is vertical, zero-point energy. A member may never have been made. Each ion has the lowest form that any start reached. Other isomers weren't searched for, and may lie lower. The check that follows covers only the members that are marked as within it. On 16 measured thresholds of dissociative ionisation (of halomethanes, three hydrides and three carbonyls), ωB97M-V is off by a mean of 0.25 eV (2.1%), which passes the limit of 3% that was set beforehand, as do its trends."], "members": [{"member": "e⁻ + GaH2F → GaH2⁺ + F + 2 e⁻", "ωB97M-V": 12.61, "PBE0-D3(BJ)": 12.56, "r²SCAN-D4": 12.78, "B2GP-PLYP-D3(BJ)": 12.65, "CCSD(T)": 12.74}, {"member": "e⁻ + GaHF2 → GaHF⁺ + F + 2 e⁻", "ωB97M-V": 13.32, "PBE0-D3(BJ)": 13.26, "r²SCAN-D4": 13.45, "B2GP-PLYP-D3(BJ)": 13.37, "CCSD(T)": 13.47}, {"member": "e⁻ + GaF3 → GaF2⁺ + F + 2 e⁻", "ωB97M-V": 14.33, "PBE0-D3(BJ)": 14.25, "r²SCAN-D4": 14.42, "B2GP-PLYP-D3(BJ)": 14.37, "CCSD(T)": 14.48}], "agreement": {"margin": 0.05, "all methods": {"on_each_member's_sign": {"agree": 3, "disagree": 0}, "on_each_pair's_order": {"agree": 3, "disagree": 0}}, "PBE0-D3(BJ) against ωB97M-V": {"on_each_member's_sign": {"agree": 3, "disagree": 0}, "on_each_pair's_order": {"agree": 3, "disagree": 0}, "mean_difference": -0.0633, "mean_absolute_difference_as_percent_of_the_mean_size": 0.5, "mean_absolute_difference_in_changes_between_members_as_percent_of_their_mean_size": 1.7}, "r²SCAN-D4 against ωB97M-V": {"on_each_member's_sign": {"agree": 3, "disagree": 0}, "on_each_pair's_order": {"agree": 3, "disagree": 0}, "mean_difference": 0.13, "mean_absolute_difference_as_percent_of_the_mean_size": 1.0, "mean_absolute_difference_in_changes_between_members_as_percent_of_their_mean_size": 4.7}, "B2GP-PLYP-D3(BJ) against ωB97M-V": {"on_each_member's_sign": {"agree": 3, "disagree": 0}, "on_each_pair's_order": {"agree": 3, "disagree": 0}, "mean_difference": 0.0433, "mean_absolute_difference_as_percent_of_the_mean_size": 0.3, "mean_absolute_difference_in_changes_between_members_as_percent_of_their_mean_size": 0.6}, "CCSD(T) against ωB97M-V": {"on_each_member's_sign": {"agree": 3, "disagree": 0}, "on_each_pair's_order": {"agree": 3, "disagree": 0}, "mean_difference": 0.143, "mean_absolute_difference_as_percent_of_the_mean_size": 1.1, "mean_absolute_difference_in_changes_between_members_as_percent_of_their_mean_size": 1.2}}}, {"quantity": "the threshold at 0 K of dissociative attachment, with the electron on what remains, in eV", "methods_and_checks": ["A threshold is the least energy that an electron has to bring for the parts at rest, with no barrier or resonance calculated, and a negative one means that the step gives out energy. Single points in PySCF, in a triple-zeta basis with diffuse functions (quadruple zeta for CCSD(T)), on ωB97X-D3(BJ) structures, with a shared spin–orbit shift and, unless the value is vertical, zero-point energy. A member may never have been made. Each ion has the lowest form that any start reached. Other isomers weren't searched for, and may lie lower. Thresholds of attachment aren't checked against measurements."], "members": [{"member": "e⁻ + GaH2F → GaH2⁻ + F", "ωB97M-V": 4.47, "PBE0-D3(BJ)": 4.39, "r²SCAN-D4": 4.52, "B2GP-PLYP-D3(BJ)": 4.62, "CCSD(T)": 4.55}, {"member": "e⁻ + GaHF2 → GaHF⁻ + F", "ωB97M-V": 3.67, "PBE0-D3(BJ)": 3.63, "r²SCAN-D4": 3.77, "B2GP-PLYP-D3(BJ)": 3.82, "CCSD(T)": 3.81}, {"member": "e⁻ + GaF3 → GaF2⁻ + F", "ωB97M-V": 2.14, "PBE0-D3(BJ)": 2.16, "r²SCAN-D4": 2.27, "B2GP-PLYP-D3(BJ)": 2.3, "CCSD(T)": 2.35}], "agreement": {"margin": 0.05, "all methods": {"on_each_member's_sign": {"agree": 3, "disagree": 0}, "on_each_pair's_order": {"agree": 3, "disagree": 0}}, "PBE0-D3(BJ) against ωB97M-V": {"on_each_member's_sign": {"agree": 3, "disagree": 0}, "on_each_pair's_order": {"agree": 3, "disagree": 0}, "mean_difference": -0.0333, "mean_absolute_difference_as_percent_of_the_mean_size": 1.4, "mean_absolute_difference_in_changes_between_members_as_percent_of_their_mean_size": 4.3}, "r²SCAN-D4 against ωB97M-V": {"on_each_member's_sign": {"agree": 3, "disagree": 0}, "on_each_pair's_order": {"agree": 3, "disagree": 0}, "mean_difference": 0.0933, "mean_absolute_difference_as_percent_of_the_mean_size": 2.7, "mean_absolute_difference_in_changes_between_members_as_percent_of_their_mean_size": 3.4}, "B2GP-PLYP-D3(BJ) against ωB97M-V": {"on_each_member's_sign": {"agree": 3, "disagree": 0}, "on_each_pair's_order": {"agree": 3, "disagree": 0}, "mean_difference": 0.153, "mean_absolute_difference_as_percent_of_the_mean_size": 4.5, "mean_absolute_difference_in_changes_between_members_as_percent_of_their_mean_size": 0.4}, "CCSD(T) against ωB97M-V": {"on_each_member's_sign": {"agree": 3, "disagree": 0}, "on_each_pair's_order": {"agree": 3, "disagree": 0}, "mean_difference": 0.143, "mean_absolute_difference_as_percent_of_the_mean_size": 4.2, "mean_absolute_difference_in_changes_between_members_as_percent_of_their_mean_size": 5.6}}}]}